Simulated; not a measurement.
{"formula": "Ac2SiBr2", "space_group": "P-3m1", "property": "refractive index and optical absorption", "method": {"name": "r²SCAN+rVV10 by independent particles, moved to HSE06's gap, without excitons, local fields, phonons or spin–orbit coupling", "program": "dft", "known_error": "In our tests on 54 crystals with direct gaps over 1.2 eV, it missed the refractive index measured below the gap by 3% on average, while Abbe numbers were about a quarter too high, and absorption near the edge was often only half the measured."}, "notes": ["Local fields would lower the index and the absorption most for light polarised perpendicular to its layers. In our tests on four layered semiconductors, that index less the one within the layers was 0.2 to 0.6 too high, so a large birefringence may be half the real one, and a small one many times too small or of the wrong sign."], "caution": "Some of these results are doubtful; see the notes after them.", "structure": {"cell": {"a": 4.62, "c": 9.758}, "sites": [["Ac", "2d", "1/3", "2/3", 0.1782], ["Si", "1a", 0, 0, 0], ["Br", "2d", "1/3", "2/3", 0.6403]], "relaxed_in": "r²SCAN+rVV10", "starting_structure": "a calculated one from the Alexandria database"}, "values": {"refractive_index_at_long_wavelengths": 3.08, "electronic_permittivity": 9.52, "refractive_index_at_589_nm": 2.52, "refractive_index_at_589_nm_by_polarisation": {"across c": 2.25, "along c": 3.1}, "birefringence_at_long_wavelengths": 0.642, "birefringence_at_589_nm": 0.851, "abbe_number": null, "onset_of_direct_absorption_at_1_per_μm_eV": 0.88, "onset_above_band_gap_eV": 0.03, "onset_of_direct_absorption_at_10_per_μm_eV": 1.02, "direct_absorption_at_589_nm_per_μm": 20, "efficiency_of_an_ideal_solar_cell_0.5_μm_thick_by_direct_absorption_percent": 27.1}, "ground_state": {"method": "r²SCAN+rVV10", "program": "dft", "energy_above_hull_meV_per_atom": 0, "magnetic_order": "none"}, "notes_on_the_results": {"notes": ["Every transition is moved up by 0.24 eV, which makes the least direct gap 0.88 eV, as in HSE06. The band gap in HSE06 is 0.85 eV, and without phonons nothing is absorbed between the two.", "The transition across r²SCAN+rVV10's least direct gap, at M, is weak: its Kane energy 2|p|²/m is 0.93 eV, as a mean over polarisations (1.4 across c and 0.00 along c). No transition at that point up to 3.0 eV higher has a mean Kane energy of 1 eV.", "Some polarisation reaches 1 per μm at 0.88 eV, and at 1.09 eV all of them do, a spread of 0.21 eV. By axis, it is first reached at 0.88 eV across c and 1.09 eV along c.", "Up to 8 eV, the mean ε₂, smoothed by 0.1 eV, has peaks of 8.9 at 1.2 eV, 4.5 at 3.4 eV and 8.3 at 4.9 eV.", "Light of 589 nm lies above the direct gap, so the index there is the real part of a complex one, which we haven't tested and which can change fast with the wavelength. The mean index doesn't rise from 656 nm to 486, where it is 2.55 and 2.10, so it has no Abbe number.", "Sunlight (AM1.5G) offers 52.3 mA/cm² above the band gap of 0.85 eV, of which a film 500 nm thick on a mirror, with no reflection at its front, absorbs 52.1. With only the radiative loss of a perfect absorber with that gap, a film's efficiency would be 27.1%.", "Spin–orbit coupling, which is left out, narrows the least direct gap by 0.08 eV, and may move the onsets by as much.", "The onsets share the error of HSE06's gap. In our tests on 27 semiconductors to which it gave under 1 eV, HSE06 missed the measured gap by 0.2 eV on average.", "The remaining notes are on the crystal's structure and ground state.", "The crystal's relaxation began in space group C2/m with 5 atoms in the primitive cell, and ended within 0.03 Å of the higher symmetry of space group P-3m1.", "At its size, the gap in r²SCAN+rVV10 is typically 20 to 40% too narrow, by our tests, and can be under half the real one."]}, "run_times": {"this_property": ["HSE06 single point with band energies (5 atoms, 108 k-points, bands at 4 k-points): 27 s on 16 vCPUs (AMD EPYC).", "r²SCAN+rVV10 single point with independent-particle optics, 2 runs (5 atoms, 192 k-points): 33 s (1 k-point for the optics, 34 empty bands) and 7.5 min (56 empty bands, k·p interpolation between the k-points) on 4 vCPUs (AMD EPYC).", "Together these used 39 vCPU-minutes."]}}